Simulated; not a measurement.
{"formula": "Ba3AsCl3", "space_group": "Pm-3m", "property": "effective masses", "method": {"name": "r²SCAN+rVV10 without spin–orbit coupling or phonons, as the bare bands' conductivity masses, averaged over each edge's carriers at 300 K", "program": "The DFT code and BoltzTraP2 26.3.1", "known_error": "In our tests against HSE06 with spin–orbit coupling, r²SCAN's mean masses were 8% off for the electrons of 12 semiconductors and 13% off for the holes of nine, which were mostly too light."}, "notes": ["The distance to the next band is the least at one k-point, among the states within 0.1 eV of the edge.", "Spin–orbit coupling splits a degenerate valence top, and in our tests on nine cubic crystals made the holes' density-of-states mass 1.8 times lighter.", "The remaining notes are on the crystal's structure and ground state.", "The gap in r²SCAN+rVV10 is typically 20 to 30% too narrow, by our tests."], "structure": {"cell": {"a": 6.419}, "sites": [["Ba", "3c", 0, 0.5, 0.5], ["As", "1b", 0.5, 0.5, 0.5], ["Cl", "3d", 0.5, 0, 0]], "relaxed_in": "r²SCAN+rVV10", "starting_structure": "a calculated one from the Open Quantum Materials Database"}, "values": {"electron_mass_mₑ": 0.52, "electron_density_of_states_mass_mₑ": 1.3, "effective_density_of_conduction_states_at_300_K_per_cm3": 3.5e+19, "conduction_bottom_at": "Γ", "distance_to_the_next_conduction_band_eV": 0.0, "hole_mass_mₑ": 0.43, "hole_density_of_states_mass_mₑ": 1.0, "effective_density_of_valence_states_at_300_K_per_cm3": 2.6e+19, "valence_top_at": "Γ", "distance_to_the_next_valence_band_eV": 0.0}, "ground_state": {"method": "r²SCAN+rVV10", "program": "dft", "energy_above_hull_meV_per_atom": 66, "magnetic_order": "none"}, "notes_on_the_results": {"notes": ["Three bands meet at the conduction bottom, to within 5 meV.", "Three bands meet at the valence top, to within 5 meV."]}, "run_times": {"this_property": ["r²SCAN+rVV10 single point with band energies, 2 runs (7 atoms, 32 k-points): 8 s (bands at 19 k-points) and 13 s (bands at 63 k-points) on 4 vCPUs (Intel Xeon).", "r²SCAN+rVV10 single point with band energies, 4 runs (7 atoms, 32 k-points): from 7 s (bands at 147 k-points) to 13 s (bands at 320 k-points) on 16 vCPUs (Intel Xeon), summing to 41 s.", "BoltzTraP2, band interpolation and Boltzmann transport (7 atoms, 6 bands, 339 irreducible k-points): 7 s on 4 vCPUs (AMD EPYC).", "Together these used 13 vCPU-minutes."]}}